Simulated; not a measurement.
{"formula": "Nd4Ga2O9", "space_group": "P2_1/c", "property": "band gap under pressure", "method": {"name": "r²SCAN, from cells of slightly less and more volume with the shape and atoms relaxed, at 0 K", "program": "our DFT code", "known_error": "In our tests of r²SCAN on nine mostly stiff crystals without moments, the gap's dE/d ln V was on average 1.0 eV from the measured one and its dE/dP 7 meV per GPa, though a soft crystal's error per GPa can be many times that; none of those tests used our PAW files with 4f in the core."}, "notes": ["With 4f held in the core, the band edges are those of the other electrons, and the real crystal may have a 4f level between them.", "The remaining notes are on the crystal's structure and ground state.", "Nd is calculated as trivalent, with its 4f electrons held in the core, so their moment and levels are left out. Its PAW file is pslibrary's, regenerated with an added f projector that was set by agreement with VASP.", "The gap in r²SCAN is usually too narrow, but the 4f levels that are left out, above all Pr's and Tb's, can really lie inside a wide gap, and make the real one narrower still."], "structure": {"cell": {"a": 7.789, "b": 11.02, "c": 11.543, "beta": 109.09}, "sites": [["Nd", "4e", 0.0222, 0.1047, 0.2836], ["Nd", "4e", 0.1653, 0.6232, 0.5699], ["Nd", "4e", 0.3342, 0.1205, 0.9107], ["Nd", "4e", 0.4758, 0.5889, 0.1924], ["Ga", "4e", 0.1552, 0.185, 0.6151], ["Ga", "4e", 0.2833, 0.6879, 0.8728], ["O", "4e", 0.0672, 0.0097, 0.8969], ["O", "4e", 0.0677, 0.7486, 0.8865], ["O", "4e", 0.1385, 0.2294, 0.4605], ["O", "4e", 0.2036, 0.0309, 0.6773], ["O", "4e", 0.2659, 0.7261, 0.2319], ["O", "4e", 0.2812, 0.5282, 0.8333], ["O", "4e", 0.2847, 0.2241, 0.2487], ["O", "4e", 0.4227, 0.0055, 0.1053], ["O", "4e", 0.4266, 0.7346, 0.0242]], "relaxed_in": "r²SCAN", "starting_structure": "a calculated one from the Materials Project"}, "values": {"gap_slope_with_pressure_meV_per_GPa": 25.6, "gap_slope_with_log_volume_eV": -3.17, "least_direct_gap_slope_with_log_volume_eV": -3.17, "hydrostatic_bulk_modulus_GPa": 124}, "ground_state": {"method": "r²SCAN", "program": "our DFT code", "energy_above_hull_meV_per_atom": 14, "band_gap_eV": 4.14, "magnetic_order_without_4f_moments": "none"}, "notes_on_the_results": {"notes": ["With 2% less and more volume (steps of 0.02 in ln V), and the shape and atoms relaxed, the pressure changes by +2.53 and −2.42 GPa, which is a bulk modulus of 124 GPa. Each 1% of volume changes a by 0.36%, b by 0.27% and c by 0.38%, and the angles too.", "The r²SCAN gap changes by +63 meV when squeezed and by −63 meV when stretched, so dE/d ln V is −3.17 eV and dE/dP is 25.6 meV per GPa.", "The gap stays direct, so the least direct gap has nearly the same slope."]}, "run_times": {"this_property": ["Our DFT code, r²SCAN relaxation in a fixed cell, 7 runs (60 atoms, 48 k-points): from 1.7 min to 5.4 min (both of those: 5 steps) on 16 vCPUs (Intel Xeon), summing to 22 min.", "Our DFT code, r²SCAN single point with band energies, 3 runs (60 atoms, 12 k-points, bands at 22 k-points): 28 to 45 s each on 16 vCPUs (Intel Xeon), summing to 1.7 min.", "Together these used 6.3 vCPU-hours."]}}